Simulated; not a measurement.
{"formula": "Zr4Pd2N", "space_group": "Fd-3m", "property": "Bader charges", "method": {"name": "r²SCAN, with Bader's analysis of the density", "program": "our DFT code", "known_error": "In our tests on over 100 crystals, our DFT code's and VASP's mean charges of an element differed by 0.01 e in the median, and by about 0.3 e at most, in perchlorates, where our DFT code's match a calculation with all the electrons."}, "notes": ["Sites are numbered by element in the order of the structure's list, and are given only where an element's atoms differ by 0.05 e or more.", "A Bader charge is not an oxidation state: in a salt it's usually smaller, and in an alloy it also counts how the atoms share the space.", "Our own script averages the atoms' charges, and gives any maximum of the density on a bond between two like atoms of a non-metal or metalloid to those atoms.", "Electrons between the atoms, as in an electride, count as an atom's unless the density has a maximum there."], "structure": {"origin_choice": 2, "cell": {"a": 12.487}, "sites": [["Zr", "16c", 0, 0, 0], ["Zr", "48f", 0.4441, 0.125, 0.125], ["Pd", "32e", 0.2152, 0.2152, 0.2152], ["N", "16d", 0.5, 0.5, 0.5]], "relaxed_in": "r²SCAN", "starting_structure": "a calculated one from the Materials Project"}, "values": {"mean_charges_e": {"Zr": 1.45, "Pd": -1.94, "N": -1.91}, "charges_of_unlike_sites_e": {"Zr1": 1.4, "Zr2": 1.47}, "mean_basin_volumes_Å3": {"Zr": 14.9, "Pd": 24.7, "N": 12.7}}, "ground_state": {"method": "r²SCAN", "program": "our DFT code", "energy_above_hull_meV_per_atom": 0, "magnetic_order": "none"}, "run_times": {"this_property": ["Our DFT code, r²SCAN single point with Bader charges (28 atoms, 6×6×6 k-mesh): 19 s on 16 vCPUs (AMD EPYC)."]}}